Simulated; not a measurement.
{"formula": "TmAs", "space_group": "Fm-3m", "property": "formation and cohesive energy", "units": {"formation energy": "eV per atom"}, "notes": ["The measured volume is a single paper's, mostly at room temperature, and other papers' can differ from it by 1 or 2%.", "These energies are for 0 K, without zero-point motion, and without spin–orbit coupling unless their method names it.", "The starting structure is a measured one from the Crystallography Open Database, with 2 atoms in the primitive cell.", "Our PAW files hold the 4f electrons of Tm in the core, as those of a trivalent ion, so its 4f moments and levels are left out unless a method treats that shell by name.", "A method without structure_from relaxed the crystal itself. Its time sums all of its runs on this crystal, with any search of magnetic orders. A method with structure_from starts from that ground state, whose runs its time leaves out, and so does one with relaxed_again_from, which then relaxes the crystal by its own method. Runs on elements and free atoms, which many crystals share, are mostly left out too. Machines differ, so like runs' times can differ severalfold. K-points are counted before symmetry."], "calculated": {"the local density approximation": [{"method": "LDA", "program": "our DFT code", "notes": ["Its PAW files were made for PBE, and in tests two programs' LDA formation energies typically differed by 0.01 eV per atom, and by 0.02 in oxides."], "values": {"formation energy": -1.575}, "volume_above_measured_percent": -6.0, "vCPU_hours": 0.023, "longest_run": "Our DFT code, LDA relaxation (2 atoms, 17×17×17 k-mesh, 2 steps): 6 s on 4 vCPUs (Intel Xeon)"}], "GGAs": [{"method": "AM05", "program": "VASP 6.6.1", "values": {"formation energy": -1.513}, "volume_above_measured_percent": -2.8}, {"method": "BLYP", "program": "our DFT code", "values": {"formation energy": -1.497}, "volume_above_measured_percent": 6.3, "vCPU_hours": 0.038, "longest_run": "Our DFT code, BLYP relaxation (2 atoms, 16×16×16 k-mesh, 4 steps): 10 s on 4 vCPUs (Intel Xeon)"}, {"method": "PBE", "program": "VASP 6.6.1", "values": {"formation energy": -1.511}, "volume_above_measured_percent": 1.5}, {"method": "PBE", "program": "our DFT code", "values": {"formation energy": -1.51}, "volume_above_measured_percent": 1.4, "vCPU_hours": 0.022, "longest_run": "Our DFT code, PBE relaxation (2 atoms, 2,000 k-points, 4 steps): 7 s on 4 vCPUs (Intel Xeon)"}, {"method": "PBEsol", "program": "our DFT code", "values": {"formation energy": -1.542}, "volume_above_measured_percent": -2.9, "vCPU_hours": 0.027, "longest_run": "Our DFT code, PBEsol relaxation (2 atoms, 2,000 k-points, 7 steps): 10 s on 4 vCPUs (Intel Xeon)"}, {"method": "PBEsol", "program": "VASP 6.6.1", "values": {"formation energy": -1.542}, "volume_above_measured_percent": -2.8}, {"method": "revPBE", "program": "our DFT code", "values": {"formation energy": -1.463}, "volume_above_measured_percent": 3.6, "vCPU_hours": 0.034, "longest_run": "Our DFT code, revPBE relaxation (2 atoms, 2,000 k-points, 7 steps): 11 s on 4 vCPUs (Intel Xeon)"}, {"method": "RPBE", "program": "our DFT code", "values": {"formation energy": -1.448}, "volume_above_measured_percent": 4.4, "vCPU_hours": 0.026, "longest_run": "Our DFT code, RPBE relaxation (2 atoms, 2,000 k-points, 7 steps): 6 s on 4 vCPUs (AMD EPYC)"}], "GGAs with dispersion forces": [{"method": "BEEF-vdW", "program": "VASP 6.6.1", "values": {"formation energy": -1.473}, "volume_above_measured_percent": 2.4}, {"method": "optB86b-vdW", "program": "VASP 6.6.1", "values": {"formation energy": -1.569}, "volume_above_measured_percent": -0.8}, {"method": "optB88-vdW", "program": "VASP 6.6.1", "values": {"formation energy": -1.587}, "volume_above_measured_percent": 0.7}, {"method": "PBE+D3", "program": "our DFT code", "values": {"formation energy": -1.547}, "volume_above_measured_percent": -2.2, "vCPU_hours": 0.024, "longest_run": "Our DFT code, PBE+D3 relaxation (2 atoms, 2,000 k-points, 7 steps): 7 s on 4 vCPUs (AMD EPYC)"}, {"method": "rev-vdW-DF2", "program": "VASP 6.6.1", "values": {"formation energy": -1.563}, "volume_above_measured_percent": -0.6}, {"method": "revPBE+D3", "program": "our DFT code", "values": {"formation energy": -1.554}, "volume_above_measured_percent": -3.3, "vCPU_hours": 0.024, "longest_run": "Our DFT code, revPBE+D3 relaxation (2 atoms, 2,000 k-points, 7 steps): 7 s on 4 vCPUs (AMD EPYC)"}, {"method": "rVV10", "program": "VASP 6.6.1", "values": {"formation energy": -1.459}, "volume_above_measured_percent": 3.6}, {"method": "vdW-DF-cx", "program": "VASP 6.6.1", "values": {"formation energy": -1.572}, "volume_above_measured_percent": -2.1}, {"method": "vdW-DF2", "program": "VASP 6.6.1", "values": {"formation energy": -1.464}, "volume_above_measured_percent": 9.2}, {"method": "vdW-DF3-opt2", "program": "VASP 6.6.1", "values": {"formation energy": -1.565}, "volume_above_measured_percent": -1.0}], "meta-GGAs": [{"method": "LAK", "program": "VASP 6.6.1", "values": {"formation energy": -1.579}, "volume_above_measured_percent": 4.2}, {"method": "MS2", "program": "VASP 6.6.1", "values": {"formation energy": -1.571}, "volume_above_measured_percent": -1.9}, {"method": "OFR2", "program": "VASP 6.6.1", "notes": ["In our tests this functional took one or more elements, which it isn't run on, to energies that seem too low by over 0.1 eV per atom. A compound could do the same."], "values": {"formation energy": -1.681}, "volume_above_measured_percent": -2.1}, {"method": "revTPSS", "program": "VASP 6.6.1", "notes": ["In our tests this functional took one or more elements, which it isn't run on, to energies that seem too low by over 0.1 eV per atom. A compound could do the same."], "values": {"formation energy": -1.605}, "volume_above_measured_percent": -1.2}, {"method": "r²SCAN", "program": "our DFT code", "values": {}, "volume_above_measured_percent": 0.3, "vCPU_hours": 0.044, "longest_run": "Our DFT code, r²SCAN relaxation (2 atoms, 17×17×17 k-mesh, 4 steps): 17 s on 4 vCPUs (Intel Xeon)", "notes_on_the_results": {"notes": ["Its formation energy is from hcp Tm (space group P6_3/mmc) and black As (space group Cmce, not its usual form)."]}}, {"method": "r²SCAN", "program": "VASP 6.6.1", "values": {}, "volume_above_measured_percent": 0.4, "notes_on_the_results": {"notes": ["Its formation energy is from hcp Tm (space group P6_3/mmc) and black As (space group Cmce, not its usual form)."]}}, {"method": "r²SCAN+D3", "program": "our DFT code", "values": {"formation energy": -1.806}, "volume_above_measured_percent": -1.3, "vCPU_hours": 0.039, "longest_run": "Our DFT code, r²SCAN+D3 relaxation (2 atoms, 2,000 k-points, 7 steps): 10 s on 4 vCPUs (AMD EPYC)"}, {"method": "r²SCAN+D4", "program": "our DFT code", "values": {"formation energy": -1.79}, "volume_above_measured_percent": -0.6, "vCPU_hours": 0.039, "longest_run": "Our DFT code, r²SCAN+D4 relaxation (2 atoms, 17×17×17 k-mesh, 4 steps): 16 s on 4 vCPUs (Intel Xeon)"}, {"method": "r²SCAN+rVV10", "program": "our DFT code", "values": {}, "volume_above_measured_percent": -1.0, "vCPU_hours": 0.057, "longest_run": "Our DFT code, r²SCAN+rVV10 relaxation (2 atoms, 17×17×17 k-mesh, 4 steps): 19 s on 4 vCPUs (Intel Xeon)"}, {"method": "SCAN", "program": "VASP 6.6.1", "values": {"formation energy": -1.675}, "volume_above_measured_percent": -0.8}], "hybrid functionals": [{"method": "B3LYP", "program": "our DFT code", "values": {"formation energy": -1.715}, "volume_above_measured_percent": 4.3, "vCPU_hours": 1.4, "longest_run": "Our DFT code, B3LYP relaxation (2 atoms, 1,024 k-points, 5 steps): 5.0 min on 16 vCPUs (Intel Xeon)"}, {"method": "HSE06", "program": "our DFT code", "values": {"formation energy": -1.719}, "volume_above_measured_percent": 0.6, "vCPU_hours": 0.66, "longest_run": "Our DFT code, HSE06 relaxation (2 atoms, 1,024 k-points, 4 steps): 2.3 min on 16 vCPUs (Intel Xeon)"}, {"method": "HSE06+D3", "program": "our DFT code", "values": {}, "volume_above_measured_percent": -4.2, "vCPU_hours": 0.66, "longest_run": "Our DFT code, HSE06+D3 relaxation (2 atoms, 1,024 k-points, 5 steps): 2.2 min on 16 vCPUs (Intel Xeon)"}, {"method": "HSEsol", "program": "our DFT code", "values": {"formation energy": -1.765}, "volume_above_measured_percent": -2.4, "vCPU_hours": 0.87, "longest_run": "Our DFT code, HSEsol relaxation (2 atoms, 1,024 k-points, 5 steps): 3.1 min on 16 vCPUs (AMD EPYC)"}, {"method": "PBE0", "program": "our DFT code", "values": {}, "volume_above_measured_percent": 0.6, "vCPU_hours": 0.5, "longest_run": "Our DFT code, PBE0 relaxation (2 atoms, 1,024 k-points, 4 steps): 1.7 min on 16 vCPUs (AMD EPYC)"}, {"method": "r²SCAN0", "program": "our DFT code", "values": {"formation energy": -1.879}, "volume_above_measured_percent": 0.1, "vCPU_hours": 0.93, "longest_run": "Our DFT code, r²SCAN0 relaxation (2 atoms, 1,024 k-points, 4 steps): 3.3 min on 16 vCPUs (Intel Xeon)"}, {"method": "r²SCANh", "program": "our DFT code", "values": {"formation energy": -1.819}, "volume_above_measured_percent": 0.3, "vCPU_hours": 0.27, "longest_run": "Our DFT code, r²SCANh relaxation (2 atoms, 1,024 k-points, 2 steps): 50 s on 16 vCPUs (AMD EPYC)"}]}, "without_a_value": [{"methods": ["HSE06 in VASP"], "why": "Our set-up doesn't run it."}, {"methods": ["r²SCAN in ABINIT"], "why": "Our set-up doesn't run it."}, {"methods": ["r²SCAN-L in VASP"], "why": "Our set-up doesn't run it."}]}